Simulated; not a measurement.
{"formula": "GdPtF7", "space_group": "P2_1/c", "property": "refractive index and optical absorption", "method": {"name": "r²SCAN by independent particles, moved to HSE06's gap, without excitons, local fields, phonons or spin–orbit coupling", "program": "dft", "known_error": "We have no test on magnets, and in our tests on 54 other crystals with direct gaps over 1.2 eV, it missed the refractive index measured below the gap by 3% on average."}, "notes": ["In a magnet one shift for all transitions is crude, and those within an ion's own shell, which colour many such crystals, are missing. If p, d or f levels of Pt form a band edge, spin–orbit coupling mixes them, which can brighten a weak or forbidden transition, though not one that parity forbids. r²SCAN misplaces the f levels of Gd, so the transitions from or to them are unreliable.", "Spin–orbit coupling, which is left out, narrows the band gap by an estimated 0.20 eV, and may move the onsets by as much.", "The onsets share the error of HSE06's gap. We have no test on such crystals, and in our tests on nine compounds of Pd, Pt or Ir without moments, none an oxide, fluoride or chloride, HSE06 missed the measured gap by 0.3 eV on average, either way.", "Coordinates of k are in the reciprocal axes of the conventional cell.", "The remaining notes are on the crystal's structure and ground state.", "The gap of a halide in r²SCAN is typically 25 to 35% too narrow, by our tests.", "With spin–orbit coupling a gap in r²SCAN is usually too narrow, so it needn't be nearer the real one than the gap without.", "r²SCAN can choose the wrong magnetic order, or give one to a crystal that really has none."], "caution": "The crystal's structure or ground state is in some doubt; see the notes after the results.", "structure": {"cell": {"a": 8.916, "b": 5.493, "c": 12.008, "beta": 117.96}, "sites": [["Gd", "4e", 0.1874, 0.2386, 0.264], ["Pt", "4e", 0.2721, 0.7426, 0.0424], ["F", "4e", 0.0264, 0.7452, 0.9504], ["F", "4e", 0.0355, 0.5995, 0.7312], ["F", "4e", 0.2572, 0.5581, 0.1744], ["F", "4e", 0.275, 0.0374, 0.1318], ["F", "4e", 0.2766, 0.0588, 0.4594], ["F", "4e", 0.2924, 0.5675, 0.414], ["F", "4e", 0.4824, 0.2288, 0.3617]], "relaxed_in": "r²SCAN", "starting_structure": "a calculated one from the Materials Project"}, "values": {"refractive_index_at_long_wavelengths": 1.64, "electronic_permittivity": 2.67, "refractive_index_at_589_nm": 1.65, "refractive_index_at_589_nm_by_polarisation": {"along b": 1.65, "nearly perpendicular to the ab plane": 1.65, "at 8° from a": 1.66}, "birefringence_at_long_wavelengths": 0.013, "birefringence_at_589_nm": 0.014, "abbe_number": 47, "onset_of_direct_absorption_at_1_per_μm_eV": 4.87, "onset_above_band_gap_eV": 0.19, "onset_of_direct_absorption_at_10_per_μm_eV": 6.58, "direct_absorption_at_589_nm_per_μm": 0, "efficiency_of_an_ideal_solar_cell_0.5_μm_thick_by_direct_absorption_percent": 0.0}, "ground_state": {"method": "r²SCAN", "program": "dft", "energy_above_hull_meV_per_atom": 0, "magnetic_order": "antiferromagnetic", "kind_of_order_is_decided_in_this_method": false}, "notes_on_the_results": {"notes": ["Every transition is moved up by 1.70 eV, which makes the least direct gap 4.69 eV, as in HSE06. That is also its band gap, to within 0.02 eV.", "The transition across r²SCAN's least direct gap, at a point near k = (0.5, 0.43, 0), is forbidden or nearly so: its Kane energy 2|p|²/m is under 0.01 eV. No transition at that point up to 3.0 eV higher has a mean Kane energy of 1 eV.", "The polarisations' onsets lie close together: their spread, from where one reaches 1 per μm to where all do, is 0.03 eV.", "Up to 12 eV, the mean ε₂, smoothed by 0.1 eV, has peaks of 0.52 at 5.2 eV, 2.4 at 8.1 eV, 8.7 at 9.3 eV and 0.81 at 10.7 eV.", "The remaining notes are on the crystal's structure and ground state.", "The magnetic order is undecided, since the lowest states are too close to rank with confidence.", "The ground state's band edges weren't searched for again with spin–orbit coupling, so its gap with that may be too wide."]}, "run_times": {"this_property": ["HSE06 single point with band energies (36 atoms, 18 k-points, bands at 9 k-points, spin-polarised): 1.8 min on 32 vCPUs (AMD EPYC).", "r²SCAN single point with independent-particle optics (36 atoms, 80 k-points, 348 bands, k·p interpolation between the k-points, spin-polarised): 4.6 min on 16 vCPUs (AMD EPYC).", "r²SCAN single point with independent-particle optics (36 atoms, 80 k-points, 1 k-point for the optics, 125 empty bands, spin-polarised): 4.1 min on 16 vCPUs (AMD EPYC).", "Together these used 3.3 vCPU-hours."]}}